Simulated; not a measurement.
{"formula": "GeTe", "space_group": "R3m", "property": "a dopant's or impurity's charge states, levels and formation energy", "of": {"defect": "interstitial C"}, "series": ["Guests between the atoms in GeTe (R3m)", "C between the atoms in different crystals"], "results": {"r²SCAN+rVV10": {"method": {"name": "r²SCAN+rVV10 supercell at one k-point, searched from several starting structures in PBEsol, corrected for its size, and set against HSE06's band edges, with the energies of the states that are stable or nearly so from a larger supercell of 100 atoms at four k-points", "program": "VASP 6.6.1 for the supercells and the alignment of the band edges, and our DFT code for the host's permittivities, gap in HSE06 and competing phases, with our own scripts for the search, the relaxations and the size correction", "known_error": "As it's run here, against 10 measured levels of interstitials (all in Si or Ge), this method was 0.08 eV off on average, or 7% of the gap (18% at worst), where guessing mid-gap is 27% off. Any that it didn't find in the gap (2) count as at its edge. That passed our mark. For impurities of all sorts it missed our pass mark in Ge, since it lacked over a fifth of the levels and it often mistook the change from one guest to another: 29 levels were 24% of the gap off on average, and mostly too high. The tests of the method as it's run here weren't blind: the calculation, and our rules for which values count, were refined after results on those cases had been seen, though nothing was fitted to them. Formation energies were checked only for 8 interstitial 3d metals in Si, and were 0.43 eV (16%) from measured ones on average, and mostly too low.", "formation_energies": "They are VASP's, all raised by 0.01 eV, which is our DFT code's difference from it on single points at a charge of −2, each with its own elements. That is because VASP's PAW files here are lighter."}, "values": {"host_band_gap_in_HSE06_eV": 0.72, "stable_charges": [0, -1, -2], "transition_levels": [{"charges": "0/-1", "rests_on": "a hydrogen-like model with r²SCAN's band mass", "above_valence_band_eV": 0.0, "below_conduction_band_eV": 0.72, "kind": "shallow acceptor"}, {"charges": "-1/-2", "rests_on": "a hydrogen-like model with r²SCAN's band mass", "above_valence_band_eV": 0.0, "below_conduction_band_eV": 0.72, "kind": "shallow acceptor"}], "formation_energy_with_fermi_level_at_valence_band_top_eV": {"0": 3.7, "-1": 3.7, "-2": 3.71, "-3": 4.95, "-4": 5.84}, "formation_energy_with_fermi_level_in_mid_gap_eV": 2.99, "growth_for_these_energies": {"favours_the_defect": "most", "chemical_potentials_from_elements_at_0_K_eV": {"C": 0.0}, "in_equilibrium_with": ["elemental C"]}}, "bader_charges": {"method": "Bader's partition of r²SCAN+rVV10's density in our DFT code, on VASP's structures and spins, in units of e. They are usually much smaller than formal charges.", "by_the_cell's_charge": {"−2": {"guest": -1.41, "nearest_neighbours": [{"element": "Ge", "count": 3, "mean_charge": 0.57, "in_the_perfect_crystal": 0.39}, {"element": "Te", "count": 1, "mean_charge": 0.07, "in_the_perfect_crystal": -0.39}]}}}, "second_code": {"method": "Our DFT code repeated the stable states in r²SCAN+rVV10 as single points on VASP's structures and spins, with its own PAW files and its own energies of the elements. It then searched each for a lower electronic state, with the spin free and the atoms held. The structures, the band edges, any change in a larger supercell and any hydrogen-like estimate are taken from the first calculation, so those aren't checked.", "formation_energy_from_the_elements_in_mid_gap": {"VASP_eV": 2.98, "dft_eV": 2.99, "difference_as_percent": 0.3}, "search_by_charge": {"−2": "It found no state more than 0.05 eV lower."}}}, "HSE06": {"method": {"name": "HSE06 supercell at one k-point, with the atoms relaxed from where r²SCAN+rVV10 left them after a search in PBEsol, and corrected for its size, with r²SCAN+rVV10's changes of energy in a larger supercell of 100 atoms at four k-points", "program": "Our DFT code, after the semilocal runs in VASP 6.6.1, with our own scripts for the search, the relaxations and the size correction", "known_error": "As it's run here, against 9 measured levels of interstitials (all in Si or Ge), this method was 0.13 eV off on average, or 12% of the gap (28% at worst), where guessing mid-gap is 26% off. Any that it didn't find in the gap (2) count as at its edge. That missed our pass mark, since it lacked over a fifth of the levels. It gave no value for 1 more. For impurities of all sorts it missed our pass mark in Ge, since it lacked over a fifth of the levels and it often mistook the change from one guest to another: 30 levels were 24% of the gap off on average, and mostly too high. The tests of the method as it's run here weren't blind: the calculation, and our rules for which values count, were refined after results on those cases had been seen, though nothing was fitted to them."}, "values": {"host_band_gap_eV": 0.72, "stable_charges": [0, -1, -2], "transition_levels": [{"charges": "0/-1", "rests_on": "a hydrogen-like model with r²SCAN's band mass", "above_valence_band_eV": 0.0, "below_conduction_band_eV": 0.72, "kind": "shallow acceptor"}, {"charges": "-1/-2", "rests_on": "a hydrogen-like model with r²SCAN's band mass", "above_valence_band_eV": 0.0, "below_conduction_band_eV": 0.72, "kind": "shallow acceptor"}]}}, "DD-RSH-CAM": {"method": {"name": "DD-RSH-CAM supercell at one k-point, with the atoms relaxed from where r²SCAN+rVV10 left them after a search in PBEsol, and corrected for its size, with r²SCAN+rVV10's changes of energy in a larger supercell of 100 atoms at four k-points", "program": "Our DFT code, after the semilocal runs in VASP 6.6.1, with our own scripts for the search, the relaxations and the size correction", "known_error": "As it's run here, against 9 measured levels of interstitials (all in Si or Ge), this method was 0.23 eV off on average, or 20% of the gap (54% at worst), and mostly too high, where guessing mid-gap is 26% off. Any that it didn't find in the gap (2) count as at its edge. That missed our pass mark, since it lacked over a fifth of the levels. It gave no value for 1 more. For impurities of all sorts it missed our pass mark in Ge, since it lacked over a fifth of the levels and it often mistook the change from one guest to another: 30 levels were 23% of the gap off on average, and mostly too high. The tests of the method as it's run here weren't blind: the calculation, and our rules for which values count, were refined after results on those cases had been seen, though nothing was fitted to them."}, "values": {"host_band_gap_eV": 0.54, "stable_charges": [0, -1, -2], "transition_levels": [{"charges": "0/-1", "rests_on": "a hydrogen-like model with r²SCAN's band mass", "above_valence_band_eV": 0.0, "below_conduction_band_eV": 0.54, "kind": "shallow acceptor"}, {"charges": "-1/-2", "rests_on": "a hydrogen-like model with r²SCAN's band mass", "above_valence_band_eV": 0.0, "below_conduction_band_eV": 0.54, "kind": "shallow acceptor"}]}}}, "agreement": "The functionals r²SCAN+rVV10, HSE06 and DD-RSH-CAM agree that this defect can turn negative (an acceptor level), and that it is stable at a charge of 0, −1 and −2. A level counts here however deep it is, and needn't dope the crystal. Of the levels that can be compared, (0/−1) differs most: r²SCAN+rVV10, HSE06 and DD-RSH-CAM make it shallow by the same hydrogen-like model, and differ by under 1% of the gap. These results aren't independent: the hybrids start from r²SCAN+rVV10's structures and spins, or from each other's, and try no other charge, and r²SCAN+rVV10 takes HSE06's band edges.", "formation_energy_from_the_elements_in_mid_gap": {"about": "The guest comes from its element at 0 K, and any atom that it replaces returns to its own, so no compound limits their chemical potentials. The Fermi level is in the middle of HSE06's gap, and each method has its own lowest charge there. The elements have r²SCAN's structures and magnetic orders in each method, but for weak moments and moves worth under 0.05 eV, and any change that r²SCAN found in a larger supercell is added in each. Unless it's noted otherwise, the r²SCAN and rev-vdW-DF2 values are VASP's, shifted by our DFT code's difference from it on single points in r²SCAN. The HSE06 value comes from the same code and supercells as its levels, with no dispersion forces. The rev-vdW-DF2 value comes from single points in VASP on r²SCAN's structures and spins, at each charge within 0.5 eV of the lowest in r²SCAN. HSE06's and rev-vdW-DF2's formation energies haven't been checked against measurements.", "r²SCAN+rVV10": {"program": "VASP, shifted towards our DFT code", "charge": -2, "energy_eV": 2.99}, "HSE06": {"program": "our DFT code", "charge": -2, "energy_eV": 3.12, "by_charge_with_fermi_level_at_valence_band_top_eV": {"−2": 3.84}}, "rev-vdW-DF2": {"program": "VASP, shifted towards our DFT code", "charge": -2, "energy_eV": 3.02}, "agreement": {"on_the_sign": "they agree", "spread_eV": 0.13, "spread_as_percent_of_the_mean_size": 4}}, "explaining_quantities": {"about": "These are for the first supercell, and the charges that came out stable, except those whose energy is only an estimate. Each functional relaxes from the last one's structure, and stops once it's predicted to gain under 8 meV more (16 in r²SCAN, after its first step), so distances may be a few hundredths of an Å off its own minimum, or still the last one's. One k-point can split bonds that should be equal, by as much as 6% for a soft centre in a narrow gap, and so a splitting of that size doesn't show a real distortion. A guest's move off its site may be false too. Orbitals are Kohn–Sham ones at the supercell's one k-point, which misses the band edges, and count from that functional's own valence-band top with no correction for the cell's charge, so they aren't transition levels. The nearest atoms needn't all be bonded.", "host_band_edges_on_r²SCAN+rVV10's_structure_with_the_mean_potentials_aligned": {"r²SCAN+rVV10": {"valence_band_top_eV": 0.0, "conduction_band_bottom_eV": 0.52}, "HSE06": {"valence_band_top_eV": -0.11, "conduction_band_bottom_eV": 0.61}}, "host_static_permittivity_in_r²SCAN_principal_values": [39.2, 105.8, 105.8], "r²SCAN+rVV10": {"moments_and_shares": "within VASP's atomic spheres", "by_charge": {"-2": {"nearest_atoms_Å": {"Ge": [2.03, 2.03, 2.06], "Te": [2.11]}, "largest_move_of_a_host_atom_Å": 0.67, "the_cell's_moment_μB": 0, "highest_filled_orbital": {"eV": -0.22, "percent_on_the_guest": 6}, "lowest_empty_orbital": {"eV": 0.78, "percent_on_the_guest": 0}}}}, "HSE06": {"moments_and_shares": "Hirshfeld's and Voronoi's, in our DFT code", "by_charge": {"-2": {"nearest_atoms_Å": {"Ge": [2.02, 2.02, 2.06], "Te": [2.1]}, "largest_move_of_a_host_atom_Å": 0.67, "the_cell's_moment_μB": 0, "highest_filled_orbital": {"eV": -0.28, "percent_on_the_guest": 6}, "lowest_empty_orbital": {"eV": 1.06, "percent_on_the_guest": 1}}}}, "DD-RSH-CAM": {"moments_and_shares": "Hirshfeld's and Voronoi's, in our DFT code", "by_charge": {"-2": {"nearest_atoms_Å": {"Ge": [2.02, 2.02, 2.06], "Te": [2.1]}, "largest_move_of_a_host_atom_Å": 0.68, "the_cell's_moment_μB": 0, "highest_filled_orbital": {"eV": -0.27, "percent_on_the_guest": 6}, "lowest_empty_orbital": {"eV": 0.79, "percent_on_the_guest": 0}}}}}, "structure": {"host": {"relaxed_in": "r²SCAN+rVV10", "relaxed_by": "our DFT code", "cell": {"a": 4.171, "c": 10.808}, "sites": [["Ge", "3a", 0, 0, 0], ["Te", "3a", 0, 0, 0.4678]], "starting_structure": "a calculated one from the Materials Project"}, "defect_in_r²SCAN+rVV10": {"supercell_vectors_Å": [[0.0, 0.0, -10.808], [10.428, 6.021, -3.603], [0.0, -12.042, -3.603]], "the_16_nearest_atoms_from_the_guest_by_charge_Å": {"-2": [["Ge", 1.65, -0.98, 0.66], ["Ge", -0.02, 1.92, 0.66], ["Ge", -1.7, -0.98, 0.63], ["Te", 0.05, 0.02, -2.11], ["Te", -2.1, 1.22, 2.39], ["Te", 0.01, -2.44, 2.39], ["Te", 2.22, 1.28, 2.36], ["Ge", -2.21, 1.35, -3.11], ["Ge", 0.08, -2.61, -3.1], ["Ge", 2.3, 1.32, -3.22], ["Ge", 0.02, 0.01, 4.18], ["Te", -4.02, 0.07, -1.39], ["Te", -1.94, -3.52, -1.4], ["Te", -1.97, 3.61, -1.41], ["Te", 2.15, -3.52, -1.41], ["Te", 2.16, 3.61, -1.41]]}}}, "notes": {"on all the methods": ["Charges from +4 to −4 were calculated, in a supercell of 50 atoms whose images lie 10.8 Å apart. There, at one mean-value k-point, away from Γ, VASP relaxed 130 defect structures with PBEsol, and then, with r²SCAN+rVV10, the best at each charge that the defect held. A relaxation stops, often at its first step in the second functional, once it is predicted to gain under 4 meV more in the first or 8 meV in the second (16 after its first step), and that gain is counted. One that runs out of steps may have up to 50 meV left. The size correction (after Kumagai and Oba) uses a static permittivity of 39 to 106 by axis. Of the structures in PBEsol, 72 began from random places, at charges of +2, +1, 0, −2, −3 and −4. Where PBEsol left other forms near the best there, the lowest few were relaxed in r²SCAN+rVV10 too. Last, six in PBEsol began from the best structure of a nearby charge. That stage, with its finds carried to nearby charges, lowered the first supercell's own state by 0.14 eV at +1, 0.18 eV at 0 and 0.29 eV at −2.", "Only its likeliest places and some random ones were calculated, so a lower one may have been missed.", "A guest that takes a host atom's site, and leaves that atom between the others, can count as this defect too, but the search often misses such forms. The values aren't compared with those of the two as separate defects, which may cost less.", "Only the nearest neighbours are listed, so longer bonds may be left out.", "Every value leaves out spin–orbit coupling, which in r²SCAN+rVV10 narrows the host's gap by 0.10 eV (20%).", "The host was relaxed with its symmetry kept. On a coarser k-mesh that both codes took, VASP's gap with the supercell's PAW files differs from our DFT code's in HSE06 by −0.020 eV (−2.7%), and in DD-RSH-CAM by +0.030 eV (+5.5%).", "DD-RSH-CAM's share of exact exchange comes from the electronic permittivity in r²SCAN, and wasn't made self-consistent. Fitted to the screening in the random-phase approximation on r²SCAN's bands, its inverse range is 1.21 Å⁻¹.", "The search can still miss a lower structure. In 91 settled defects of a random sample, twelve further random starting structures at each charge that they held lowered the least energy at some Fermi level by over 0.1 eV in 11, in r²SCAN's first supercell. The median of those falls was 0.4 eV (17% of the gap), and the largest 1.9 eV. Counting unstable charges too, 27 of 424 states fell by over 0.1 eV. This record's values include no such further random structures.", "At a charge of +1, 0 and −2, the stage with random starts replaced the search's earlier state, for a gain of under 0.5 eV. That earlier state didn't go on to any larger supercell or hybrid, where it could be the lower. ", "To scale any error here, 0.1 eV is 14% of this crystal's gap in HSE06. The tests and other runs of ours that the methods' notes cite mostly used earlier builds of the programs."], "on r²SCAN+rVV10": ["Aligned by the mean electrostatic potential, HSE06's valence-band top lies 0.11 eV below r²SCAN+rVV10's, and its conduction-band bottom 0.09 eV above r²SCAN+rVV10's, whose gap is 0.52 eV with the supercell's settings. Unless it is said below, a deep level stays put while those edges move, so its depth changes by that edge's shift.", "With r²SCAN+rVV10, VASP also relaxed the states that are stable or nearly so in a larger supercell, of 100 atoms whose images lie 14.0 Å apart, and corrected them likewise. That changed their energies by +0.27 eV at 0, +0.09 eV at −2, +0.45 eV at −3 and +0.62 eV at −4. In that cell they and the perfect crystal were last relaxed with four k-points in place of one, which by itself changed their energies by up to 0.14 eV, except that a state with a trapped or a widely spread carrier kept one, and takes that change from a state without it. One k-point had distorted the perfect crystal there, by 0.05 Å (root mean square), which the four undid. The first supercell keeps such a distortion, of 0.03 Å in r²SCAN+rVV10, so its structures are less sure. The results include those changes, while the structures are the first cell's. Any other charge takes the change of the nearest one that was repeated. Counting from the valence-band top, the first cell alone gave (0/−1) shallow, under 0.01 eV from the valence-band top by a hydrogen-like model; (−1/−2) shallow, under 0.01 eV from the valence-band top by a hydrogen-like model.", "The level (0/−1) is shallow: no deeper state of its hole was found by a search that began in PBEsol, and a hydrogen-like model with a calculated band mass of 0.18 free-electron masses binds it by under 0.01 eV. The level (−1/−2) is shallow: no deeper state of its hole was found by a search that began in PBEsol, and a hydrogen-like model with a calculated band mass of 0.18 free-electron masses binds it by under 0.01 eV.", "At a charge of −2, it has 3 Ge at 2.03 to 2.06 Å and 1 Te at 2.11 Å.", "At a charge of 0 it or the atoms near it can rearrange, but the best such structure that was found misses being stable by 0.45 eV where it comes nearest: it has 3 Ge at 2.04 to 2.10 Å and 1 Te at 2.10 Å, and one Te atom has moved 0.8 Å away from it.", "These further numbers aren't settled. A state at a charge of −1 isn't counted, since some of the charge is in a band. If it is counted, then by r²SCAN+rVV10's own states, at +4, +3, +2, +1, 0, −1, −2, −3 and −4, (−1/−2) lies 0.57 eV inside the valence band. A carrier in a wide orbital is counted from its band edge there, and moves with it from r²SCAN to HSE06. The energy of so spread a hole depends on the cell. At its one k-point, the perfect crystal's highest filled level lies 0.41 eV below the valence-band top.", "With the Fermi level at the valence-band top, the formation energy is 5.12 eV at a charge of +4, 4.88 eV at +3, 4.63 eV at +2 and 4.37 eV at +1. By these runs those charges are never stable, and in a larger cell the defect may not keep them.", "At a charge of −3 and −4, where it isn't stable, the last carriers may be the band's own, which only so small a cell holds near the defect.", "The chemical potentials rest on energies at 0 K in r²SCAN+rVV10, by our DFT code, of the elements, the host and any competing phases, each relaxed within its symmetry and searched for lower magnetic states in small cells. Those phases were picked from lists of known and predicted crystals by earlier calculations and learned potentials' estimates, so one may have been missed. Unmeasured cells that seem to be only the host with a little of the guest weren't counted."], "on HSE06": ["Our DFT code then relaxed the perfect cell and ten of the defect's structures in HSE06, on the same lattice but without dispersion forces. The perfect cell's atoms moved by up to 0.01 Å, which gained 0.01 eV, and the defect's structures were given the same moves beforehand. The valence-band top and the gap of 0.72 eV are HSE06's by our DFT code for the crystal's own cell, whose atoms were relaxed likewise, but on a k-mesh and with its symmetry kept. That hardly changed the gap.", "At each structure's end our DFT code searched for a lower electronic state, with the net spin free. The atoms were held in that search, so it can miss a state that is lower only once they have moved. For the states that count it found none more than 0.03 eV lower.", "With r²SCAN+rVV10, VASP also relaxed the states that are stable or nearly so in a larger supercell, of 100 atoms whose images lie 14.0 Å apart, and corrected them likewise. That changed their energies by +0.27 eV at 0, +0.09 eV at −2, +0.45 eV at −3 and +0.62 eV at −4. In that cell they and the perfect crystal were last relaxed with four k-points in place of one, which by itself changed their energies by up to 0.14 eV, except that a state with a trapped or a widely spread carrier kept one, and takes that change from a state without it. One k-point had distorted the perfect crystal there, by 0.05 Å (root mean square), which the four undid. The first supercell keeps such a distortion, of 0.03 Å in r²SCAN+rVV10, so its structures are less sure. HSE06 wasn't run in that cell, and its energies at those charges are given the same changes. Any other charge takes the change of the nearest one that was repeated.", "As the Fermi level rises through the gap, the defect's charge goes from 0 to −1, then −2. (0/−1) is shallow: no deeper state of its hole was found, and a hydrogen-like model with a calculated band mass of 0.18 free-electron masses binds it by under 0.01 eV. (−1/−2) is shallow: no deeper state of its hole was found, and a hydrogen-like model with a calculated band mass of 0.18 free-electron masses binds it by under 0.01 eV. No positive state was found to be stable in the gap (though the crossing (+1/−2) lies only 0.17 eV inside the valence band).", "Counting from the valence-band top, the study from r²SCAN+rVV10's energies, in the same gap, has (0/−1) shallow, under 0.01 eV from the valence-band top by a hydrogen-like model; (−1/−2) shallow, under 0.01 eV from the valence-band top by a hydrogen-like model.", "At a charge of −2, it has 3 Ge at 2.02 to 2.06 Å and 1 Te at 2.10 Å.", "At a charge of 0 it can rearrange, but the best such structure that was found misses being stable by 0.35 eV where it comes nearest: it has 3 Ge at 2.03 to 2.09 Å and 1 Te at 2.09 Å, and one Te atom has moved 0.8 Å away from it.", "In HSE06 some of the charge is in a band at a charge of −1, so that state is left out.", "The defect's own relaxation in HSE06 gained 0.04 eV at +4, 0.04 eV at +3, 0.02 eV at +2, 0.03 eV at +1, 0.03 eV at 0, 0.03 eV at −2, 0.09 eV at −3 and 0.05 eV at −4.", "These further numbers aren't settled. A state at a charge of −1 isn't counted, since some of the charge is in a band. If it is counted, then by HSE06's own states, at +4, +3, +2, +1, 0, −1, −2, −3 and −4, (−1/−2) lies 0.54 eV inside the valence band. The energy of so spread a hole depends on the cell. At its one k-point, the perfect crystal's highest filled level lies 0.48 eV below the valence-band top, and the hole gains up to 0.10 eV by exchange with itself.", "A shallow level's depth isn't the hybrid's own, since the model takes the mass and permittivity that the study in r²SCAN used."], "on DD-RSH-CAM": ["Our DFT code then relaxed the perfect cell and ten of the defect's structures in DD-RSH-CAM, on the same lattice but without dispersion forces. The perfect cell's atoms moved by up to 0.01 Å, which gained 0.01 eV, and the defect's structures were given the same moves beforehand. The valence-band top and the gap of 0.54 eV are DD-RSH-CAM's by our DFT code for the crystal's own cell, whose atoms were relaxed likewise, but on a k-mesh and with its symmetry kept. That narrowed the gap by 0.01 eV. DD-RSH-CAM's share of exact exchange falls from 100% at short range to 3% at long range, which is the inverse of the crystal's electronic permittivity, and is half way between at 0.4 Å.", "At each structure's end our DFT code searched for a lower electronic state, with the net spin free. The atoms were held in that search, so it can miss a state that is lower only once they have moved. For the states that count it found none more than 0.03 eV lower.", "With r²SCAN+rVV10, VASP also relaxed the states that are stable or nearly so in a larger supercell, of 100 atoms whose images lie 14.0 Å apart, and corrected them likewise. That changed their energies by +0.27 eV at 0, +0.09 eV at −2, +0.45 eV at −3 and +0.62 eV at −4. In that cell they and the perfect crystal were last relaxed with four k-points in place of one, which by itself changed their energies by up to 0.14 eV, except that a state with a trapped or a widely spread carrier kept one, and takes that change from a state without it. One k-point had distorted the perfect crystal there, by 0.05 Å (root mean square), which the four undid. The first supercell keeps such a distortion, of 0.03 Å in r²SCAN+rVV10, so its structures are less sure. DD-RSH-CAM wasn't run in that cell, and its energies at those charges are given the same changes. Any other charge takes the change of the nearest one that was repeated.", "As the Fermi level rises through the gap, the defect's charge goes from 0 to −1, then −2. (0/−1) is shallow: no deeper state of its hole was found, and a hydrogen-like model with a calculated band mass of 0.18 free-electron masses binds it by under 0.01 eV. (−1/−2) is shallow: no deeper state of its hole was found, and a hydrogen-like model with a calculated band mass of 0.18 free-electron masses binds it by under 0.01 eV. No positive state was found to be stable in the gap (though the crossing (+1/−2) lies only 0.22 eV inside the valence band).", "Counting from the valence-band top, the study from r²SCAN+rVV10's energies, in HSE06's gap of 0.7 eV, has (0/−1) shallow, under 0.01 eV from the valence-band top by a hydrogen-like model; (−1/−2) shallow, under 0.01 eV from the valence-band top by a hydrogen-like model.", "At a charge of −2, it has 3 Ge at 2.02 to 2.06 Å and 1 Te at 2.10 Å.", "At a charge of 0 it can rearrange, but the best such structure that was found misses being stable by 0.45 eV where it comes nearest: it has 3 Ge at 2.04 to 2.09 Å and 1 Te at 2.10 Å, and one Te atom has moved 0.8 Å away from it.", "In DD-RSH-CAM some of the charge is in a band at a charge of −1, so that state is left out.", "The defect's own relaxation in DD-RSH-CAM gained 0.01 eV at +4, 0.01 eV at +3, 0.02 eV at +2, 0.01 eV at +1, 0.01 eV at 0, 0.01 eV at −2, 0.03 eV at −3 and 0.02 eV at −4.", "These further numbers aren't settled. A state at a charge of −1 isn't counted, since some of the charge is in a band. If it is counted, then by DD-RSH-CAM's own states, at +4, +3, +2, +1, 0, −1, −2, −3 and −4, (−1/−2) lies 0.49 eV inside the valence band. The energy of so spread a hole depends on the cell. At its one k-point, the perfect crystal's highest filled level lies 0.46 eV below the valence-band top, and the hole gains up to 0.05 eV by exchange with itself.", "A shallow level's depth isn't the hybrid's own, since the model takes the mass and permittivity that the study in r²SCAN used."]}, "run_times": ["HSE06 single point, with a search for lower states, in our DFT code (50 atoms): 12 s on one H200.", "HSE06 relaxation, with a search for lower states, in our DFT code, 9 runs (50 to 51 atoms): 10 to 37 s each on one H200.", "HSE06 band edges of the host in our DFT code, 2 runs (2 atoms): 11 s each on 16 vCPUs (AMD EPYC).", "HSE06 relaxation of the host's own cell in our DFT code (2 atoms): 12 s on 8 vCPUs (AMD EPYC).", "HSE06 relaxation, with a search for lower states, in our DFT code, 3 runs (50 to 51 atoms): 680 to 1,990 s each on 8 vCPUs (AMD EPYC, Intel Xeon).", "DD-RSH-CAM single point, with a search for lower states, in our DFT code (50 atoms): 16 s on one H200.", "DD-RSH-CAM relaxation, with a search for lower states, in our DFT code, 9 runs (50 to 51 atoms): 16 to 40 s each on one H200.", "DD-RSH-CAM band edges of the host in our DFT code, 2 runs (2 atoms): 9 to 13 s each on 16 vCPUs (AMD EPYC).", "DD-RSH-CAM relaxation of the host's own cell in our DFT code (2 atoms): 9 s on 8 vCPUs (AMD EPYC).", "DD-RSH-CAM relaxation, with a search for lower states, in our DFT code, 2 runs (51 atoms): 365 to 1,181 s each on 8 vCPUs (AMD EPYC).", "HSE06 single point of a reference in our DFT code (4 atoms): 16 s on 8 vCPUs (AMD EPYC).", "r²SCAN+rVV10 single point, with a search for lower states, in our DFT code, 2 runs (50 to 51 atoms): 38 to 41 s each on 8 vCPUs (AMD EPYC).", "r²SCAN+rVV10 single point of a reference in our DFT code (4 atoms): 4 s on 8 vCPUs (AMD EPYC)."]}